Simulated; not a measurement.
{"formula": "BaBi2O6", "space_group": "Fddd", "property": "dielectric response", "method": {"name": "r²SCAN perturbation theory, at 0 K", "program": "dft", "known_error": "In our tests of r²SCAN on salts of Pb or Bi, without spin–orbit coupling, the static permittivity was typically 17% from the measured one and up to 68% (12 crystals), and no electronic permittivity under 10 was compared with a measurement."}, "notes": ["The indices and the reflectance, at normal incidence, hold well below the gap and above the vibrations, and the polarisability is by Clausius and Mossotti's relation. A single permittivity is a mean over directions, and the single index and the reflectance follow from the mean electronic permittivity. The principal indices are listed lowest first, and the birefringence is their spread.", "Tensors have x along a and y in the plane of a and b, and a Born tensor is that of the atom at its site's listed position, with a row for each direction of the field. An element's sites are numbered in the structure's order.", "The listed frequencies are harmonic, at Γ and transverse, with each degenerate set given once. Stability away from Γ wasn't calculated.", "The remaining notes are on the crystal's structure and ground state.", "The gap in r²SCAN is typically 20 to 30% too narrow, by our tests."], "structure": {"origin_choice": 2, "cell": {"a": 7.96, "b": 8.138, "c": 19.291}, "sites": [["Ba", "8a", 0.125, 0.125, 0.125], ["Bi", "16g", 0.125, 0.125, 0.5403], ["O", "16e", 0.4572, 0.125, 0.125], ["O", "32h", 0.087, 0.3695, 0.027]], "relaxed_in": "r²SCAN", "starting_structure": "a guess, made by putting other elements into another crystal's structure, and relaxing or resizing it with learned potentials"}, "values": {"static_permittivity": 12.1, "electronic_permittivity": 4.08, "ionic_permittivity": 7.99, "refractive_index": 2.02, "principal_refractive_indices": [1.973, 1.991, 2.09], "birefringence": 0.117, "reflectance_below_the_gap": 0.114, "electronic_polarisability_Å3_per_formula_unit": 18.9, "static_permittivity_tensor": [[9.94, 0, 0], [0, 11.3, 0], [0, 0, 14.9]], "electronic_permittivity_tensor": [[3.96, 0, 0], [0, 3.89, 0], [0, 0, 4.37]], "born_charges_e": [{"site": "Ba", "mean": 2.88, "tensor": [[3.19, 0, 0], [0, 2.9, 0], [0, 0, 2.57]]}, {"site": "Bi", "mean": 4.42, "tensor": [[3.95, 1.49, 0], [1.21, 4.02, 0], [0, 0, 5.28]]}, {"site": "O1", "mean": -1.94, "tensor": [[-2.03, 0, 0], [0, -1.07, -0.4], [0, -0.02, -2.72]]}, {"site": "O2", "mean": -1.96, "tensor": [[-1.75, -0.51, -0.59], [-0.58, -2.2, -0.1], [-0.52, -0.19, -1.92]]}], "infrared_active_frequencies_cm-1": [44, 73, 77, 87, 115, 141, 181, 226, 238, 255, 388, 416, 426, 463, 463, 474, 481, 496, 563], "permittivity_that_each_adds": [0.05, 0.01, 1.19, 1.1, 0.95, 0.42, 0.0, 0.22, 0.51, 1.14, 0.57, 0.6, 0.65, 0.01, 0.13, 0.11, 0.2, 0.11, 0.01], "other_optical_frequencies_cm-1": [48, 69, 71, 81, 112, 115, 130, 133, 164, 199, 202, 213, 217, 221, 244, 258, 288, 381, 384, 441, 455, 484, 488, 488, 529, 550, 551, 555, 557, 585, 592, 593], "highest_polar_longitudinal_frequency_cm-1": 578}, "ground_state": {"method": "r²SCAN", "program": "dft", "energy_above_hull_meV_per_atom": 24, "magnetic_order": "none"}, "notes_on_the_results": {"notes": ["Of the 7.99 that the ions add to the mean permittivity, 1.19 comes from the vibration at 77 cm⁻¹ (kinetic energy 78% Ba and 16% Bi), 1.14 from that at 255 cm⁻¹ (90% O) and 1.10 from that at 87 cm⁻¹ (72% Ba, 14% O and 14% Bi). The polar vibrations' mean frequency, weighted by what each adds and taken over inverse squares, is 128 cm⁻¹. That leaves out those under 77 cm⁻¹, which together add only 0.06.", "The lowest optical vibration's kinetic energy is 75% Bi and 25% O, and the highest one's 99% O.", "The structure's symmetry forbids piezoelectricity.", "The remaining notes are on the crystal's structure and ground state.", "The crystal lies 24 meV per atom above another structure of this formula, one built by analogy with a form of SrBi₂O₆, in space group P-31m."]}, "run_times": {"this_property": ["r²SCAN DFPT Γ-point phonons, permittivity and Born charges with their ground state (18 atoms, 75 k-points, further k-points of its own for the field's response): 2.0 min on 16 vCPUs (AMD EPYC)."]}}